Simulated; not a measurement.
{"formula": "VCrFe2", "space_group": "Cmm2", "property": "plasma frequency and Fermi velocity", "method": {"name": "r²SCAN", "program": "The DFT code and BoltzTraP2 26.3.1", "known_error": "In our tests on 28 metals, its plasma frequencies missed the measured ones by 13% in the median and were mostly too high, most of all in the magnets Fe and FeSn, at 1.7 and 2.6 times the measured."}, "notes": ["BoltzTraP2 interpolated the bands from 1024 irreducible k-points. The sums over the Fermi surface are at 300 K, without spin–orbit coupling. The plasma frequency is Drude's, unscreened. All electrons are taken to have one mean free path λ, which isn't calculated. Correlations that make electrons heavier are left out.", "These are the figures of the magnetic order that is given, and can change much with that order.", "The remaining notes are on the crystal's structure and ground state.", "r²SCAN puts the magnetic metals Cr, Fe and Co too low in energy beside many of their compounds, so one that has been made can seem unstable, most of all where that element is among its competing phases.", "r²SCAN can give a metal moments that are too large, or that the real one lacks, and can choose the wrong order."], "structure": {"cell": {"a": 2.904, "b": 3.997, "c": 8.118}, "sites": [["V", "2a", 0, 0, 0], ["Cr", "2b", 0, 0.5, 0.2545], ["Fe", "2a", 0, 0, 0.4995], ["Fe", "2b", 0, 0.5, 0.744]], "relaxed_in": "r²SCAN", "starting_structure": "a calculated one from the Alexandria database"}, "values": {"plasma_frequency_eV": 4.07, "rms_fermi_velocity_1e5_m_per_s": 3.24, "resistivity_times_mean_free_path_1e-16_ohm_m2": 11.3, "lowest_plasma_frequency_eV": 1.58, "highest_plasma_frequency_eV": 5.05, "resistivity_times_mean_free_path_along_best_axis_1e-16_ohm_m2": 8.0, "resistivity_times_mean_free_path_along_worst_axis_1e-16_ohm_m2": 49.5}, "ground_state": {"method": "r²SCAN", "program": "dft", "energy_above_hull_meV_per_atom": 159, "magnetic_order": "antiferromagnetic"}, "notes_on_the_results": {"notes": ["The plasma frequency is 5.05 eV along b, 4.65 along a and 1.58 along c, with a root mean square of 4.07. On their own k-mesh, these sums have 0.71 states per eV and atom at the Fermi level.", "The resistivity times λ is 8.00 × 10⁻¹⁶ Ω m² along b, 8.36 along a and 49.5 along c, with a harmonic mean of 11.3."]}, "run_times": {"this_property": ["r²SCAN single point with band energies, 6 runs (8 atoms, 2,304 k-points, spin-polarised): from 38 s (bands at 166 k-points) to 2.5 min (bands at 512 k-points) on 16 vCPUs, summing to 9.8 min.", "BoltzTraP2, band interpolation and Boltzmann transport, 3 runs (8 atoms): from 8 s (20 bands, 432 irreducible k-points) to 16 s (22 bands, 1,024 irreducible k-points) on 4 vCPUs (AMD EPYC), summing to 33 s.", "Together these used 2.6 vCPU-hours."]}}